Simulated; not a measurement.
{"material": "amorphous Hf₆₀Sc₂₃La₁₇ oxide", "family": "amorphous high-κ oxides", "design": {"base": "Hf", "second": "Sc", "second_percent": 23, "third": "La", "third_percent": 17, "fourth": null, "fourth_percent": 0, "nitrogen": 0}, "nominal_atomic_percent": {"Hf": 21.43, "La": 6.07, "O": 64.29, "Sc": 8.21}, "method": "One cell of this glass, which learned potentials quenched from the melt and DFT then relaxed. One cell's values scatter about the glass's. Springs kept the hot anions from pairing. So fast a quench leaves more disorder than a real glass has, and the composition may really crystallise or unmix. VASP then calculated the cells in r²SCAN+rVV10 at one k-point, without spin. A cell counts as relaxed if no force is over 0.15 eV/Å. A learned potential proposes how the ions follow a strain or a field, and directions in which it slides are pinned. That can leave one cell's modulus a fifth too high. The moduli are Voigt's averages, an upper bound. Neighbours are counted within 1.32 times the cation's usual distance to its three nearest anions, and their means are over the cations. The mean bond length averages each kind of bond's median. The formation energy is from the elements' crystals and molecules, whose runs had their own cutoff and k-meshes, with no correction. The electrons' responses are plain r²SCAN's. The spectrum is of independent electrons on a finer mesh, with the empty bands raised by HSE06's shift. Tauc's line is fitted where α is 30,000 to 200,000 per cm, and no gap is given where it ends well below the cells' lowest transitions. The index is at 633 nm, from ε∞ in a finite field, with that spectrum's dispersion.", "check_against_measurements": {"summary": "Against measurements on dense films and bulk glasses of oxides and oxynitrides, this method's mean error, and its root-mean-square error in a change, were: density 1% low and 5% (45 cases); Young's modulus 18% low and 21% (29 cases); index 1% high and 3% (34 cases); dielectric constant κ 3% low and 37% (76 cases); Tauc gap 13% low and 23% (31 cases, and 1 with no value). Over amorphous materials of all sorts, they were 1% high and 2% for 50 bond lengths, and 1% high and 13% for 53 coordination numbers. No formation energy or thermal conductivity was compared.", "properties": {"density": {"bar": "met", "least_change_taken_as_resolved": "12%"}, "Young's modulus": {"bar": "missed, with an error in a change of 21% (23% among films), against a bar of 11% and 64% for predicting no change", "least_change_taken_as_resolved": "26%"}, "refractive index": {"bar": "missed, with an error in a change of 4.1% among films, against a bar of 3.5% and 19% for predicting no change", "least_change_taken_as_resolved": "7%"}, "dielectric constant κ": {"bar": "missed, with an error in a change of 37% (45% among films), against a bar of 15% and 90% for predicting no change", "least_change_taken_as_resolved": "57%"}, "Tauc gap": {"bar": "missed, with an error in a change of 23%, against a bar of 9% and 39% for predicting no change", "least_change_taken_as_resolved": "26%"}, "mean bond length": {"bar": "missed, with an error in a change of 2.7% among films, against a bar of 2% and 22% for predicting no change", "least_change_taken_as_resolved": "4%"}, "mean coordination number": {"bar": "missed, with an error in a change of 13% (15% among films), against a bar of 10% and 69% for predicting no change", "least_change_taken_as_resolved": "17%"}}}, "atoms_in_the_cell": {"Hf": 21, "La": 6, "O": 63, "Sc": 8}, "density_g_per_cm3": 7.846, "youngs_modulus_gpa": 123.043, "mean_coordination": 6.429, "mean_bond_length_angstrom": 2.182, "formation_energy_ev_per_atom": -3.768, "bulk_modulus_gpa": 127.668, "shear_modulus_gpa": 45.933, "failures": [], "structure_from_the_learned_potential": {"cubic_cell_side_angstrom": 10.822, "positions_angstrom": {"Hf": [[9.97, 3.378, 2.356], [1.783, 2.097, 4.824], [0.236, 7.451, 2.584], [4.64, 2.024, 9.231], [6.886, 10.12, 9.76], [7.833, 1.415, 4.478], [0.833, 2.414, 8.425], [1.035, 7.406, 8.68], [0.997, 5.783, 5.878], [10.677, 10.666, 2.909], [2.251, 4.793, 2.97], [7.01, 9.223, 6.399], [4.116, 9.452, 7.896], [5.034, 1.875, 1.566], [5.623, 3.972, 3.906], [4.26, 6.992, 1.796], [8.67, 1.508, 7.751], [8.115, 6.589, 4.967], [6.337, 3.791, 7.097], [9.263, 4.796, 7.591], [1.506, 2.122, 0.953]], "La": [[6.079, 6.627, 9.018], [6.722, 9.414, 2.763], [3.014, 10.083, 0.051], [10.598, 9.698, 6.215], [7.753, 3.072, 10.466], [4.19, 7.119, 5.272]], "O": [[1.634, 6.527, 4.128], [7.607, 6.526, 10.665], [7.668, 8.703, 8.483], [10.675, 8.931, 9.412], [0.027, 3.473, 0.363], [7.338, 5.63, 6.602], [2.764, 6.027, 6.888], [2.388, 4.145, 0.979], [3.89, 8.472, 3.127], [6.209, 7.355, 1.962], [9.796, 5.618, 5.698], [9.061, 7.216, 3.197], [4.904, 4.659, 5.674], [0.416, 8.96, 3.933], [4.207, 5.638, 3.228], [8.14, 9.4, 0.315], [6.648, 2.207, 2.794], [3.654, 9.798, 5.946], [9.327, 2.591, 4.019], [8.675, 10.689, 3.397], [5.134, 9.098, 9.887], [2.072, 6.714, 1.633], [2.733, 3.133, 9.062], [3.594, 0.34, 8.869], [4.456, 6.362, 10.752], [1.898, 0.291, 2.223], [2.144, 4.148, 4.989], [10.591, 0.887, 7.613], [8.753, 8.311, 5.958], [8.331, 3.112, 6.565], [0.516, 0.603, 4.714], [9.971, 6.345, 8.764], [0.942, 0.97, 10.137], [4.567, 2.416, 7.183], [7.104, 5.29, 3.65], [7.547, 4.598, 8.773], [0.021, 9.323, 1.394], [5.363, 8.0, 7.163], [6.225, 2.507, 5.282], [3.507, 1.241, 4.536], [3.368, 1.554, 0.35], [5.208, 3.36, 10.813], [10.11, 6.827, 0.773], [0.184, 5.149, 2.559], [1.821, 5.85, 9.671], [9.685, 3.057, 8.786], [4.809, 4.618, 8.406], [1.224, 2.858, 2.93], [0.759, 7.641, 6.739], [6.281, 10.619, 4.831], [5.95, 0.929, 10.675], [2.604, 8.632, 8.938], [4.686, 10.776, 2.181], [8.413, 4.248, 1.524], [6.504, 7.948, 4.805], [8.553, 0.664, 9.612], [10.26, 1.334, 1.52], [5.897, 10.588, 7.601], [1.952, 2.186, 6.77], [6.679, 2.206, 8.457], [0.556, 4.302, 7.358], [8.362, 0.22, 6.221], [4.104, 3.203, 2.79]], "Sc": [[3.249, 10.309, 3.554], [3.535, 4.719, 10.177], [3.234, 4.024, 7.054], [4.92, 0.853, 5.93], [10.128, 10.537, 10.615], [7.959, 6.199, 1.764], [9.045, 7.708, 10.033], [0.666, 5.38, 0.381]]}}, "structure_relaxed_by_dft": {"cubic_cell_side_angstrom": 10.798, "positions_angstrom": {"Hf": [[9.966, 3.35, 2.35], [1.772, 2.097, 4.816], [0.257, 7.43, 2.569], [4.632, 2.018, 9.223], [6.868, 10.096, 9.745], [7.825, 1.437, 4.492], [0.83, 2.403, 8.419], [1.042, 7.364, 8.631], [0.98, 5.763, 5.84], [10.646, 10.634, 2.893], [2.264, 4.774, 2.952], [6.99, 9.202, 6.384], [4.1, 9.431, 7.895], [5.033, 1.869, 1.57], [5.592, 3.96, 3.9], [4.26, 6.989, 1.787], [8.645, 1.509, 7.739], [8.09, 6.574, 4.95], [6.311, 3.793, 7.081], [9.24, 4.777, 7.562], [1.525, 2.123, 0.951]], "La": [[6.062, 6.612, 8.996], [6.703, 9.408, 2.755], [2.955, 10.056, 0.056], [10.57, 9.68, 6.209], [7.743, 3.078, 10.449], [4.167, 7.113, 5.26]], "O": [[1.645, 6.518, 4.105], [7.606, 6.487, 10.635], [7.659, 8.676, 8.471], [10.659, 8.905, 9.361], [0.032, 3.456, 0.337], [7.309, 5.619, 6.586], [2.731, 6.037, 6.892], [2.378, 4.132, 0.97], [3.875, 8.463, 3.106], [6.21, 7.342, 1.956], [9.764, 5.604, 5.681], [9.058, 7.189, 3.201], [4.868, 4.652, 5.665], [0.419, 8.939, 3.919], [4.218, 5.62, 3.204], [8.131, 9.373, 0.321], [6.636, 2.226, 2.808], [3.628, 9.763, 5.938], [9.348, 2.582, 4.034], [8.65, 10.687, 3.388], [5.111, 9.076, 9.877], [2.078, 6.707, 1.607], [2.716, 3.122, 9.06], [3.579, 0.343, 8.854], [4.459, 6.35, 10.727], [1.894, 0.305, 2.21], [2.133, 4.146, 4.979], [10.567, 0.865, 7.622], [8.726, 8.29, 5.946], [8.315, 3.093, 6.525], [0.528, 0.591, 4.688], [9.964, 6.306, 8.755], [0.959, 0.953, 10.123], [4.538, 2.416, 7.18], [7.072, 5.278, 3.649], [7.525, 4.586, 8.736], [0.061, 9.307, 1.362], [5.35, 7.986, 7.147], [6.201, 2.505, 5.29], [3.5, 1.243, 4.54], [3.378, 1.554, 0.347], [5.208, 3.36, 0.003], [10.085, 6.815, 0.776], [0.198, 5.134, 2.542], [1.832, 5.832, 9.649], [9.658, 3.052, 8.756], [4.789, 4.605, 8.395], [1.231, 2.853, 2.919], [0.732, 7.619, 6.701], [6.266, 10.609, 4.837], [5.954, 0.932, 10.666], [2.584, 8.611, 8.916], [4.685, 10.759, 2.186], [8.402, 4.224, 1.537], [6.482, 7.935, 4.79], [8.525, 0.658, 9.595], [10.229, 1.342, 1.516], [5.883, 10.568, 7.607], [1.94, 2.18, 6.761], [6.667, 2.199, 8.427], [0.566, 4.288, 7.329], [8.341, 0.213, 6.217], [4.067, 3.189, 2.792]], "Sc": [[3.232, 10.293, 3.557], [3.534, 4.715, 10.16], [3.202, 4.022, 7.042], [4.906, 0.866, 5.934], [10.112, 10.512, 10.564], [7.96, 6.182, 1.759], [9.028, 7.688, 10.002], [0.65, 5.365, 0.363]]}}, "run_times": ["melt and quench on the learned potential PET-MAD-S 1.6 (with VASP's single points, to correct its pressure), 6 runs (98 atoms): 6,545 to 7,815 s each on 4 vCPUs (AMD EPYC).", "r²SCAN+rVV10 relaxation in VASP, 6 runs (98 atoms): 309 to 1,352 s each on 16 vCPUs (AMD EPYC, Intel Xeon).", "r²SCAN response to a field in VASP, 4 runs (98 atoms): 1,464 to 2,791 s each on 16 vCPUs (AMD EPYC, Intel Xeon).", "r²SCAN+rVV10 force constants in VASP, 4 runs (98 atoms): 850 to 1,787 s each on 16 vCPUs (AMD EPYC, Intel Xeon).", "r²SCAN+rVV10 elastic constants in VASP, 6 runs (98 atoms): 1,270 to 3,074 s each on 16 vCPUs (AMD EPYC).", "HSE06 levels in VASP, 4 runs (98 atoms): 369 to 495 s each on 16 vCPUs (AMD EPYC).", "r²SCAN optical spectrum in VASP, 4 runs (98 atoms): 1,019 to 1,870 s each on 16 vCPUs (AMD EPYC)."]}